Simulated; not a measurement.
{"formula": "B6C", "space_group": "R-3m", "property": "band gap", "method": {"name": "HSE06, without phonons or spin–orbit coupling, but for the values that name the coupling", "program": "dft"}, "notes": ["HSE06's band edges were sought on its k-mesh, at points where the ground state's bands lie at or near their edges, and where its own levels pointed to a narrower gap. So a place that symmetry doesn't fix is usually taken from those bands, and is only rough.", "The change that spin–orbit coupling makes to the gap is from HSE06 made self-consistent with it.", "Coordinates of k are in the reciprocal axes of the conventional cell."], "caution": "Some of these results are doubtful; see the notes after them.", "structure": {"cell": {"a": 5.541, "c": 12.218}, "sites": [["B", "18h", 0.1125, 0.8875, 0.3886], ["B", "18h", 0.1601, 0.8399, 0.1409], ["C", "6c", 0, 0, 0.1307]], "relaxed_in": "r²SCAN", "starting_structure": "a calculated one from the Open Quantum Materials Database"}, "values": {"band_gap_eV": 0.13, "gap_type": "indirect", "valence_top_at": "Γ", "conduction_bottom_at": "near k = (0, 0, 0.43)", "least_direct_gap_eV": 0.17, "least_direct_gap_at": "Γ", "band_gap_with_spin_orbit_eV": 0.13, "least_direct_gap_with_spin_orbit_eV": 0.17}, "ground_state": {"method": "r²SCAN", "program": "dft", "energy_above_hull_meV_per_atom": 54, "band_gap_eV": 0.0, "magnetic_order": "none"}, "notes_on_the_results": {"notes": ["At their nearest, the two edges' k-points lie 0.22 Å⁻¹ apart.", "In so narrow a gap the coupling may have inverted the bands, which this calculation doesn't check."], "on_the_method": {"known_error": "In our tests on 27 semiconductors to which it gave under 1 eV, HSE06 missed the measured gap by 0.2 eV on average."}}, "run_times": {"this_property": ["HSE06 single point with band energies, 3 runs (14 atoms, 175 k-points): from 12 s (bands at 3 k-points) to 15 s (bands at 8 k-points) on 16 vCPUs (AMD EPYC), summing to 40 s.", "r²SCAN+SOC single point with band energies (14 atoms, 7×7×7 k-mesh, with a search for the band edges over many further k-points): 6 s on 16 vCPUs (AMD EPYC).", "HSE06+SOC single point with band energies, 3 runs (14 atoms, 175 k-points): from 59 s (bands at 1 k-point) to 89 s (bands at 3 k-points) on 16 vCPUs (AMD EPYC), summing to 3.7 min.", "Together these used 72 vCPU-minutes."]}}